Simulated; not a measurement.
{"formula": "SrCa2BiP", "space_group": "P4/mmm", "property": "band gap", "method": {"name": "HSE06, without phonons or spin–orbit coupling, but for the values that name the coupling", "program": "dft", "known_error": "In our tests on 27 semiconductors to which it gave under 1 eV, HSE06 missed the measured gap by 0.2 eV on average."}, "notes": ["The change that spin–orbit coupling makes to the gap is from HSE06 made self-consistent with it.", "In our tests on 16 gaps under 4 eV, HSE06 with the coupling was 0.2 eV narrower than measured on average, and it can be 1 eV narrower in an ionic crystal."], "caution": "Some of these results are doubtful; see the notes after them.", "values": {"band_gap_eV": 0.39, "gap_type": "direct", "valence_top_at": "Γ", "conduction_bottom_at": "Γ", "least_direct_gap_eV": 0.39, "band_gap_with_spin_orbit_eV": 0.0}, "structure": {"cell": {"a": 5.4, "c": 5.719}, "sites": [["Sr", "1a", 0, 0, 0], ["Ca", "2e", 0, 0.5, 0.5], ["Bi", "1c", 0.5, 0.5, 0], ["P", "1b", 0, 0, 0.5]], "relaxed_in": "r²SCAN+rVV10", "starting_structure": "a calculated one from the Alexandria database"}, "ground_state": {"method": "r²SCAN+rVV10", "program": "dft", "energy_above_hull_meV_per_atom": 103, "band_gap_eV": 0.37, "band_gap_with_spin_orbit_eV": 0.0, "magnetic_order": "none"}, "notes_on_the_results": {"notes": ["With the coupling, any gap is under 0.05 eV."]}, "run_times": {"this_property": ["HSE06 single point (5 atoms, 5×5×5 k-mesh): 10 s on 16 vCPUs (AMD EPYC).", "HSE06+SOC single point (5 atoms, 5×5×5 k-mesh): 64 s on 16 vCPUs (AMD EPYC).", "HSE06+SOC single point with band energies, 2 runs (5 atoms, 5×5×5 k-mesh, bands at 5 k-points): 91 to 97 s each on 16 vCPUs (AMD EPYC).", "Together these used 70 vCPU-minutes."]}}